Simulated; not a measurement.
{"formula": "Pd3AuSn", "space_group": "C2/c", "property": "orbital make-up of the electronic states", "method": {"name": "r²SCAN, with Löwdin's projections of the states", "program": "our DFT code", "known_error": "In our tests on 61 crystals, our DFT code and VASP agreed within 0.05 eV on a centre and 1 point on a share nine times in ten, but another choice of orbitals often changes a share by 10 to 60% of itself, and typically moves a centre by 0.1 eV, or by 0.3 for an early metal's d and 0.7 for a metal's p."}, "notes": ["Our DFT code projects the states on free atoms' orbitals, made orthogonal by Löwdin's method, and our own script averages over energy, so counts and shares are approximate.", "A shell's centre is the mean energy of the middle 80% of its filled states, over all its element's atoms, and its marks are the means around their 10% and 90% points. Its count includes its share of the bonds, so a formally empty shell has one too.", "Energies are from the Fermi level, and states are counted down to −12 eV, or −17 for Sn 5s and Sn 5p. A shell may have gaps between its marks, so its centre is a mean and needn't be a level. Weight in a distant band can pull a mark far out, and the centre too.", "Densities of states are of both spins, and are converged to about 5%, except beside narrow peaks and in dips. Those at the Fermi level are averaged over about 0.1 eV, so beside a steep edge they take in its tail.", "The rest of the states lies in shells that aren't named, such as most elements' outer s, or in no orbital, as between the atoms. Most metals' empty p shells aren't projected on, so their neighbours' counts and shares take in part of that weight.", "These states are calculated without spin–orbit coupling, which would split Au 5d and Sn 5p."], "structure": {"cell": {"a": 4.759, "b": 14.889, "c": 4.774, "beta": 104.02}, "sites": [["Pd", "4e", 0, 0.0514, 0.25], ["Pd", "4e", 0, 0.2499, 0.25], ["Pd", "4e", 0, 0.448, 0.25], ["Au", "4e", 0, 0.853, 0.25], ["Sn", "4e", 0, 0.6434, 0.25]], "relaxed_in": "r²SCAN", "starting_structure": "a calculated one from the Alexandria database"}, "values": {"filled_shells": {"Pd 4d": {"electrons_per_atom": 9.4, "centre_eV": -2.79, "lower_mark_eV": -5.1, "upper_mark_eV": -1.1}, "Au 5d": {"electrons_per_atom": 9.7, "centre_eV": -4.58, "lower_mark_eV": -5.8, "upper_mark_eV": -2.0}, "Sn 5s": {"electrons_per_atom": 1.4, "centre_eV": -8.16, "lower_mark_eV": -9.7, "upper_mark_eV": -2.0}, "Sn 5p": {"electrons_per_atom": 2.6, "centre_eV": -4.21, "lower_mark_eV": -6.5, "upper_mark_eV": -0.8}}, "states_at_the_fermi_level_per_eV_per_atom": 0.38, "mean_states_per_eV_per_atom_in_ranges_from_the_fermi_level": {"−1.5 to 0 eV": 0.86, "−0.3 to 0 eV": 0.38, "0 to 0.3 eV": 0.39, "0 to 1.5 eV": 0.33}, "shares_at_the_fermi_level_percent": {"Pd 4d": 45, "Sn 5p": 23, "Au 5d": 7, "Sn 5s": 6, "the rest": 20}, "states_at_the_fermi_level_per_eV_per_atom_of_its_element": {"Pd 4d": 0.29, "Au 5d": 0.13, "Sn 5s": 0.11, "Sn 5p": 0.43}}, "ground_state": {"method": "r²SCAN", "program": "our DFT code", "energy_above_hull_meV_per_atom": 43, "magnetic_order": "none"}, "notes_on_the_results": {"notes": ["Within 1.5 eV of the Fermi level the density of states, per eV and atom and averaged over about 0.1 eV, is highest (1.52) at −1.30 eV. Within 1.5 eV of the Fermi level it is lowest (0.28) at +1.30 eV."]}, "run_times": {"this_property": ["Our DFT code, r²SCAN single point with density of states (10 atoms, 8×8×8 k-mesh, 3,150-point k-mesh for the density of states): 64 s on 16 vCPUs (AMD EPYC)."]}}